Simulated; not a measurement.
{"formula": "Ga2O3", "space_group": "C2/m", "property": "a dopant's or impurity's charge states, levels and formation energy", "of": {"defect": "P on Ga's site", "site": ["Ga", "4i", 0.0905, 0, 0.2948]}, "series": ["Guests on Ga's site in Ga2O3 (C2/m)", "P on Ga's site in different crystals"], "results": {"r²SCAN": {"method": {"name": "r²SCAN supercell at one k-point, searched from several starting structures in PBEsol, corrected for its size, and set against HSE06's band edges, with the energies of the states that are stable or nearly so from a larger supercell of 160 atoms", "program": "VASP 6.6.1 for the supercells and the alignment of the band edges, and our DFT code for the host's permittivities, gap in HSE06 and competing phases, with our own scripts for the search, the relaxations and the size correction", "known_error": "As it's run here, against 16 measured levels of s and p elements on a site (12 in Si or Ge), this method was 0.09 eV off on average, or 7% of the gap (34% at worst), where guessing mid-gap is 31% off. That passed our mark. It gave no value for 2 more. The tests of the method as it's run here weren't blind: the calculation, and our rules for which values count, were refined after results on those cases had been seen, though nothing was fitted to them. Formation energies were checked only for 8 interstitial 3d metals in Si, and were 0.43 eV (16%) from measured ones on average, and mostly too low.", "formation_energies": "They are VASP's, all raised by 0.09 eV, which is our DFT code's difference from it on single points at a charge of +2, each with its own elements. That is because VASP's PAW files here are lighter."}, "values": {"host_band_gap_in_HSE06_eV": 4.2, "stable_charges": [2, 1, 0], "further_charges_may_be_stable": true, "transition_levels": [{"charges": "+2/+1", "rests_on": "a hydrogen-like model with r²SCAN's band mass", "above_valence_band_eV": 4.08, "below_conduction_band_eV": 0.12, "kind": "shallow donor"}, {"charges": "+1/0", "rests_on": "a hydrogen-like model with r²SCAN's band mass", "above_valence_band_eV": 4.17, "below_conduction_band_eV": 0.03, "kind": "shallow donor"}], "formation_energy_with_fermi_level_at_valence_band_top_eV": {"+2": -5.71, "+1": -1.63, "0": 2.53}, "formation_energy_with_fermi_level_in_mid_gap_eV": -1.51, "growth_for_these_energies": {"favours_the_defect": "most", "chemical_potentials_from_elements_at_0_K_eV": {"P": -0.64, "Ga": -0.41}, "in_equilibrium_with": ["solid GaP from the Materials Project", "solid Ga₃O₃(PO₄) from the Materials Project"]}}, "bader_charges": {"method": "Bader's partition of r²SCAN's density in our DFT code, on VASP's structures and spins, in units of e. They are usually much smaller than formal charges.", "by_the_cell's_charge": {"+2": {"guest": 3.88, "atom_that_it_replaces": 1.95, "nearest_neighbours": [{"element": "O", "count": 4, "mean_charge": -1.51, "in_the_perfect_crystal": -1.33}]}}}, "second_code": {"method": "Our DFT code repeated the stable states in r²SCAN as single points on VASP's structures and spins, with its own PAW files and its own energies of the elements. It then searched each for a lower electronic state, with the spin free and the atoms held. The structures, the band edges, any change in a larger supercell and any hydrogen-like estimate are taken from the first calculation, so those aren't checked.", "formation_energy_from_the_elements_in_mid_gap": {"VASP_eV": -1.83, "dft_eV": -1.74, "difference_as_percent": 4.9}, "search_by_charge": {"+2": "It found no state more than 0.05 eV lower."}}}, "HSE06": {"method": {"name": "HSE06 supercell at one k-point, with the atoms relaxed from where r²SCAN left them after a search in PBEsol, and corrected for its size, with r²SCAN's changes of energy in a larger supercell of 160 atoms", "program": "Our DFT code, after the semilocal runs in VASP 6.6.1, with our own scripts for the search, the relaxations and the size correction", "known_error": "As it's run here, against 18 measured levels of s and p elements on a site (13 in Si or Ge), this method was 0.08 eV off on average, or 9% of the gap (36% at worst), and mostly too high, where guessing mid-gap is 32% off. That passed our mark. The tests of the method as it's run here weren't blind: the calculation, and our rules for which values count, were refined after results on those cases had been seen, though nothing was fitted to them."}, "values": {"host_band_gap_eV": 4.21, "stable_charges": [2, 1, 0], "further_charges_may_be_stable": true, "transition_levels": [{"charges": "+2/+1", "rests_on": "a hydrogen-like model with r²SCAN's band mass", "above_valence_band_eV": 4.08, "below_conduction_band_eV": 0.12, "kind": "shallow donor"}, {"charges": "+1/0", "rests_on": "a hydrogen-like model with r²SCAN's band mass", "above_valence_band_eV": 4.17, "below_conduction_band_eV": 0.03, "kind": "shallow donor"}]}}, "DD-RSH-CAM": {"method": {"name": "DD-RSH-CAM supercell at one k-point, with the atoms relaxed from where r²SCAN left them after a search in PBEsol, and corrected for its size, with r²SCAN's changes of energy in a larger supercell of 160 atoms", "program": "Our DFT code, after the semilocal runs in VASP 6.6.1, with our own scripts for the search, the relaxations and the size correction", "known_error": "As it's run here, against 16 measured levels of s and p elements on a site (13 in Si or Ge), this method was 0.10 eV off on average, or 10% of the gap (42% at worst), and mostly too high, where guessing mid-gap is 31% off. That passed our mark. It gave no value for 2 more. The tests of the method as it's run here weren't blind: the calculation, and our rules for which values count, were refined after results on those cases had been seen, though nothing was fitted to them."}, "values": {"host_band_gap_eV": 5.72, "stable_charges": [2, 1, 0], "further_charges_may_be_stable": true, "transition_levels": [{"charges": "+2/+1", "rests_on": "a hydrogen-like model with r²SCAN's band mass", "above_valence_band_eV": 5.6, "below_conduction_band_eV": 0.12, "kind": "shallow donor"}, {"charges": "+1/0", "rests_on": "a hydrogen-like model with r²SCAN's band mass", "above_valence_band_eV": 5.69, "below_conduction_band_eV": 0.03, "kind": "shallow donor"}]}}}, "agreement": "The functionals r²SCAN, HSE06 and DD-RSH-CAM agree that this defect can turn positive (a donor level), and that it is stable at a charge of +2, +1 and 0. A level counts here however deep it is, and needn't dope the crystal. Further charges may be stable in each. Of the levels that can be compared, (+2/+1) differs most: r²SCAN, HSE06 and DD-RSH-CAM make it shallow by the same hydrogen-like model, and differ by 1% of the gap. These results aren't independent: the hybrids start from r²SCAN's structures and spins, or from each other's, and try no other charge, and r²SCAN takes HSE06's band edges.", "formation_energy_from_the_elements_in_mid_gap": {"about": "The guest comes from its element at 0 K, and any atom that it replaces returns to its own, so no compound limits their chemical potentials. The Fermi level is in the middle of HSE06's gap, and each method has its own lowest charge there. The elements have r²SCAN's structures and magnetic orders in each method, but for weak moments and moves worth under 0.05 eV, and any change that r²SCAN found in a larger supercell is added in each. Unless it's noted otherwise, the r²SCAN and rev-vdW-DF2 values are VASP's, shifted by our DFT code's difference from it on single points in r²SCAN. The HSE06 value comes from the same code and supercells as its levels, with no dispersion forces. The rev-vdW-DF2 value comes from single points in VASP on r²SCAN's structures and spins, at each charge within 0.5 eV of the lowest in r²SCAN. HSE06's and rev-vdW-DF2's formation energies haven't been checked against measurements.", "r²SCAN": {"program": "VASP, shifted towards our DFT code", "charge": 2, "energy_eV": -1.74}, "HSE06": {"program": "our DFT code", "charge": 2, "energy_eV": -2.03, "by_charge_with_fermi_level_at_valence_band_top_eV": {"+2": -6.23}}, "rev-vdW-DF2": {"program": "VASP, shifted towards our DFT code", "charge": 2, "energy_eV": -1.62}, "agreement": {"on_the_sign": "they agree", "spread_eV": 0.41, "spread_as_percent_of_the_mean_size": 23}}, "explaining_quantities": {"about": "These are for the first supercell, and the charges that came out stable, except those whose energy is only an estimate. Each functional relaxes from the last one's structure, and stops once it's predicted to gain under 8 meV more (16 in r²SCAN, after its first step), so distances may be a few hundredths of an Å off its own minimum, or still the last one's. One k-point can split bonds that should be equal, by as much as 6% for a soft centre in a narrow gap, and so a splitting of that size doesn't show a real distortion. A guest's move off its site may be false too. Orbitals are Kohn–Sham ones at the supercell's one k-point, which misses the band edges, and count from that functional's own valence-band top with no correction for the cell's charge, so they aren't transition levels. The nearest atoms needn't all be bonded.", "host_band_edges_on_r²SCAN's_structure_with_the_mean_potentials_aligned": {"r²SCAN": {"valence_band_top_eV": 0.0, "conduction_band_bottom_eV": 3.0}, "HSE06": {"valence_band_top_eV": -0.86, "conduction_band_bottom_eV": 3.34}}, "host_static_permittivity_in_r²SCAN_principal_values": [10.1, 10.5, 12.4], "r²SCAN": {"moments_and_shares": "within VASP's atomic spheres", "nearest_atoms_of_the_replaced_atom_Å": {"O": [1.84, 1.84, 1.84, 1.87]}, "by_charge": {"+2": {"nearest_atoms_Å": {"O": [1.54, 1.55, 1.56, 1.56]}, "guest_off_its_site_Å": 0.04, "largest_move_of_a_host_atom_Å": 0.36, "the_cell's_moment_μB": 0, "highest_filled_orbital": {"eV": -0.07, "percent_on_the_guest": 0}, "lowest_empty_orbital": {"eV": 3.73, "percent_on_the_guest": 1}}}}, "HSE06": {"moments_and_shares": "Hirshfeld's and Voronoi's, in our DFT code", "nearest_atoms_of_the_replaced_atom_Å": {"O": [1.83, 1.84, 1.84, 1.87]}, "by_charge": {"+2": {"nearest_atoms_Å": {"O": [1.54, 1.54, 1.56, 1.56]}, "guest_off_its_site_Å": 0.04, "largest_move_of_a_host_atom_Å": 0.36, "the_cell's_moment_μB": 0, "highest_filled_orbital": {"eV": -0.08, "percent_on_the_guest": 0}, "lowest_empty_orbital": {"eV": 4.96, "percent_on_the_guest": 1}}}}, "DD-RSH-CAM": {"moments_and_shares": "Hirshfeld's and Voronoi's, in our DFT code", "nearest_atoms_of_the_replaced_atom_Å": {"O": [1.83, 1.83, 1.83, 1.87]}, "by_charge": {"+2": {"nearest_atoms_Å": {"O": [1.53, 1.53, 1.55, 1.55]}, "guest_off_its_site_Å": 0.05, "largest_move_of_a_host_atom_Å": 0.37, "the_cell's_moment_μB": 0, "highest_filled_orbital": {"eV": -0.08, "percent_on_the_guest": 0}, "lowest_empty_orbital": {"eV": 6.52, "percent_on_the_guest": 1}}}}}, "structure": {"host": {"relaxed_in": "r²SCAN", "relaxed_by": "our DFT code", "cell": {"a": 12.256, "b": 3.04, "c": 5.809, "beta": 103.81}, "sites": [["Ga", "4i", 0.0905, 0, 0.2948], ["Ga", "4i", 0.3413, 0, 0.1856], ["O", "4i", 0.1642, 0, 0.6091], ["O", "4i", 0.1733, 0, 0.0635], ["O", "4i", 0.4963, 0, 0.7562]], "starting_structure": "a measured one from the Crystallography Open Database"}, "defect_in_r²SCAN": {"supercell_vectors_Å": [[7.517, 1.52, -5.638], [-6.128, 7.599, -0.002], [4.74, 7.599, 5.643]], "the_16_nearest_atoms_from_the_guest_by_charge_Å": {"+2": [["O", 0.43, 0.0, 1.48], ["O", 1.15, -0.01, -1.04], ["O", -0.85, 1.29, -0.26], ["O", -0.85, -1.28, -0.26], ["Ga", 0.05, -3.0, -0.04], ["Ga", 0.05, 3.01, -0.02], ["O", 2.88, 1.52, 0.51], ["O", -3.27, 0.01, 0.52], ["Ga", 3.28, -0.01, -0.59], ["O", 2.91, -1.54, 0.51], ["Ga", 0.1, -1.57, 2.94], ["Ga", 0.1, 1.58, 2.95], ["Ga", -2.98, -1.49, -0.66], ["O", -0.41, -1.53, -3.01], ["Ga", -2.98, 1.49, -0.67], ["O", -0.42, 1.53, -3.01]]}}}, "notes": {"on all the methods": ["Charges from +2 to 0 were calculated, in a supercell of 80 atoms whose images lie 9.5 Å apart. There, at one mean-value k-point, away from Γ, VASP relaxed 36 defect structures with PBEsol, and then, with r²SCAN, the best at each charge that the defect held. A relaxation stops, often at its first step in the second functional, once it is predicted to gain under 4 meV more in the first or 8 meV in the second (16 after its first step), and that gain is counted. One that runs out of steps may have up to 50 meV left. The size correction (after Kumagai and Oba) uses a static permittivity of 10.1 to 12.5 by axis. Of the structures in PBEsol, 4 began from random distortions on the reported site, at a charge of +2. Where PBEsol left other forms near the best there, the lowest few were relaxed in r²SCAN too. Last, two in PBEsol began from the best structure of a nearby charge. That stage found no clearly lower state that is counted. Each of two sites of Ga had its own search through the charges. The numbers here are for the site Ga1, on which the defect costs least in r²SCAN, to within 0.05 eV, at a charge of +2.", "No run was made at a negative charge, since the search stops where PBEsol shows no level of the defect's own for more electrons, so such a state isn't ruled out.", "The levels on the other site are only for information, and are from r²SCAN's energies in the first supercell, counted from HSE06's valence-band top. On Ga2 it costs 2.44 eV more in mid-gap, and has (+2/+1) at 3.29 eV; (+1/0) unsettled at 3.74 eV.", "Only the nearest neighbours are listed, so longer bonds may be left out.", "An element's sites are numbered in the order in which the structure lists them.", "Every value leaves out spin–orbit coupling, which in r²SCAN hardly changes the host's gap.", "The host was relaxed with its symmetry kept. On a coarser k-mesh that both codes took, VASP's gap with the supercell's PAW files differs from our DFT code's in HSE06 by −0.022 eV (−0.5%), and in DD-RSH-CAM by −0.020 eV (−0.4%).", "DD-RSH-CAM's share of exact exchange comes from the electronic permittivity in r²SCAN, and wasn't made self-consistent. Fitted to the screening in the random-phase approximation on r²SCAN's bands, its inverse range is 1.48 Å⁻¹.", "The search can still miss a lower structure. In 91 settled defects of a random sample, twelve further random starting structures at each charge that they held lowered the least energy at some Fermi level by over 0.1 eV in 11, in r²SCAN's first supercell. The median of those falls was 0.4 eV (17% of the gap), and the largest 1.9 eV. Counting unstable charges too, 27 of 424 states fell by over 0.1 eV. This record's values include no such further random structures.", "To scale any error here, 0.1 eV is 2.4% of this crystal's gap in HSE06. The tests and other runs of ours that the methods' notes cite mostly used earlier builds of the programs."], "on r²SCAN": ["Aligned by the mean electrostatic potential, HSE06's valence-band top lies 0.86 eV below r²SCAN's, and its conduction-band bottom 0.34 eV above r²SCAN's, whose gap is 3.00 eV with the supercell's settings. Unless it is said below, a deep level stays put while those edges move, so its depth changes by that edge's shift.", "With r²SCAN, VASP also relaxed the states that are stable or nearly so in a larger supercell, of 160 atoms whose images lie 12.2 Å apart, and corrected them likewise. That changed their energies by +0.04 eV at +2. The results include those changes, while the structures are the first cell's. Any other charge takes the change of the nearest one that was repeated. Counting from the valence-band top, the first cell alone gave (+2/+1) shallow, about 0.12 eV from the conduction-band bottom by a hydrogen-like model; (+1/0) shallow, about 0.03 eV from the conduction-band bottom by a hydrogen-like model.", "The level (+2/+1) is shallow: no deeper state of its electron was found by a search that began in PBEsol, and a hydrogen-like model with a calculated band mass of 0.26 free-electron masses binds it by roughly 0.12 eV. The level (+1/0) is shallow: no deeper state of its electron was found by a search that began in PBEsol, and a hydrogen-like model with a calculated band mass of 0.26 free-electron masses binds it by roughly 0.03 eV.", "At a charge of +2, it has 4 O at 1.56 Å, where Ga had 4 O at 1.83 to 1.87 Å.", "O₂ is taken as no richer than at 1000 K and 1 bar, and all else is at 0 K. With the Fermi level less than 2.85 eV above the valence-band top its energy is below zero, so it would form until it had pushed the Fermi level back.", "HSE06 often makes so wide a gap too narrow, by a few tenths of an eV or, in the widest, by over 2 eV, so levels may lie further from one edge or both than is given, and one just inside the true gap may be missed. The edges' error also passes into the formation energies of charged states, and of those with a shallow or localised carrier.", "The chemical potentials rest on energies at 0 K in r²SCAN, by our DFT code, of the elements, the host and any competing phases, each relaxed within its symmetry and searched for lower magnetic states in small cells. Those phases were picked from lists of known and predicted crystals by earlier calculations and learned potentials' estimates, so one may have been missed. Unmeasured cells that seem to be only the host with a little of the guest weren't counted."], "on HSE06": ["Our DFT code then relaxed the perfect cell and three of the defect's structures in HSE06, on the same lattice. The perfect cell's atoms moved by up to 0.02 Å, which gained 0.03 eV, and the defect's structures were given the same moves beforehand. The valence-band top and the gap of 4.21 eV are HSE06's by our DFT code for the crystal's own cell, whose atoms were relaxed likewise, but on a k-mesh and with its symmetry kept. That widened the gap by 0.01 eV.", "At each structure's end our DFT code searched for a lower electronic state, with the net spin free. The atoms were held in that search, so it can miss a state that is lower only once they have moved. For the states that count it found none more than 0.03 eV lower.", "With r²SCAN, VASP also relaxed the states that are stable or nearly so in a larger supercell, of 160 atoms whose images lie 12.2 Å apart, and corrected them likewise. That changed their energies by +0.04 eV at +2. HSE06 wasn't run in that cell, and its energies at those charges are given the same changes. Any other charge takes the change of the nearest one that was repeated.", "As the Fermi level rises through the gap, the defect's charge goes from +2 to +1, then 0. (+2/+1) is shallow: no deeper state of its electron was found, and a hydrogen-like model with a calculated band mass of 0.26 free-electron masses binds it by roughly 0.12 eV. (+1/0) is shallow: no deeper state of its electron was found, and a hydrogen-like model with a calculated band mass of 0.26 free-electron masses binds it by roughly 0.03 eV. No negative state was found to be stable in the gap.", "Counting from the valence-band top, the study from r²SCAN's energies, in HSE06's gap of 4.20 eV on r²SCAN's structure, has (+2/+1) shallow, about 0.12 eV from the conduction-band bottom by a hydrogen-like model; (+1/0) shallow, about 0.03 eV from the conduction-band bottom by a hydrogen-like model.", "At a charge of +2, it has 4 O at 1.55 Å, where Ga had 4 O at 1.83 to 1.86 Å.", "In HSE06 some of the charge is in a band at a charge of +1, so that state is left out.", "The defect's own relaxation in HSE06 gained 0.03 eV at +2 and 0.04 eV at 0.", "These further numbers aren't settled. A state at a charge of +1 isn't counted, since some of the charge is in a band. If it is counted, then by HSE06's own states, at +2, +1 and 0, (+2/+1) lies 0.23 eV inside the conduction band. The energy of so spread an electron depends on the cell. At its one k-point, the perfect crystal's lowest empty level lies 0.87 eV above the conduction-band bottom, and the electron gains up to 0.16 eV by exchange with itself.", "A shallow level's depth isn't the hybrid's own, since the model takes the mass and permittivity that the study in r²SCAN used. HSE06 often makes so wide a gap too narrow, by a few tenths of an eV or, in the widest, by over 2 eV, so levels may lie further from one edge or both than is given, and one just inside the true gap may be missed."], "on DD-RSH-CAM": ["Our DFT code then relaxed the perfect cell and three of the defect's structures in DD-RSH-CAM, on the same lattice. The perfect cell's atoms moved by up to 0.06 Å, which gained 0.18 eV, and the defect's structures were given the same moves beforehand. The valence-band top and the gap of 5.72 eV are DD-RSH-CAM's by our DFT code for the crystal's own cell, whose atoms were relaxed likewise, but on a k-mesh and with its symmetry kept. That widened the gap by 0.04 eV. DD-RSH-CAM's share of exact exchange falls from 100% at short range to 26% at long range, which is the inverse of the crystal's electronic permittivity, and is half way between at 0.3 Å.", "At each structure's end our DFT code searched for a lower electronic state, with the net spin free. The atoms were held in that search, so it can miss a state that is lower only once they have moved. For the states that count it found none more than 0.03 eV lower.", "With r²SCAN, VASP also relaxed the states that are stable or nearly so in a larger supercell, of 160 atoms whose images lie 12.2 Å apart, and corrected them likewise. That changed their energies by +0.04 eV at +2. DD-RSH-CAM wasn't run in that cell, and its energies at those charges are given the same changes. Any other charge takes the change of the nearest one that was repeated.", "As the Fermi level rises through the gap, the defect's charge goes from +2 to +1, then 0. (+2/+1) is shallow: no deeper state of its electron was found, and a hydrogen-like model with a calculated band mass of 0.26 free-electron masses binds it by roughly 0.12 eV. (+1/0) is shallow: no deeper state of its electron was found, and a hydrogen-like model with a calculated band mass of 0.26 free-electron masses binds it by roughly 0.03 eV. No negative state was found to be stable in the gap.", "Counting from the valence-band top, the study from r²SCAN's energies, in HSE06's gap of 4.2 eV, has (+2/+1) shallow, about 0.12 eV from the conduction-band bottom by a hydrogen-like model; (+1/0) shallow, about 0.03 eV from the conduction-band bottom by a hydrogen-like model.", "At a charge of +2, it has 4 O at 1.54 Å, where Ga had 4 O at 1.83 to 1.87 Å.", "At a charge of 0 it can rearrange, but the best such structure that was found misses being stable by 0.31 eV where it comes nearest: it has 3 O at 1.60 to 1.65 Å, where Ga had 4 O at 1.83 to 1.87 Å (of which 1 O is now 2.44 Å away), and lies 0.3 Å off the site.", "In DD-RSH-CAM some of the charge is in a band at a charge of +1, so that state is left out.", "The defect's own relaxation in DD-RSH-CAM gained 0.07 eV at +2 and 0.10 eV at 0.", "These further numbers aren't settled. A state at a charge of +1 isn't counted, since some of the charge is in a band. If it is counted, then by DD-RSH-CAM's own states, at +2, +1 and 0, (+2/+1) lies 0.08 eV below the conduction-band bottom. The energy of so spread an electron depends on the cell. At its one k-point, the perfect crystal's lowest empty level lies 0.91 eV above the conduction-band bottom, and the electron gains up to 0.50 eV by exchange with itself.", "A shallow level's depth isn't the hybrid's own, since the model takes the mass and permittivity that the study in r²SCAN used. In our tests on oxides of Zn, Cd or main-group metals, DD-RSH-CAM's gap was usually wider than the measured one, in nine of them by 0.7 eV on average. So this gap may be too wide, and levels may lie nearer one edge or both than is given."]}, "run_times": ["HSE06 single point, with a search for lower states, in our DFT code (80 atoms): 228 s on 8 vCPUs (AMD EPYC).", "HSE06 relaxation, with a search for lower states, in our DFT code (80 atoms): 163 s on 8 vCPUs (AMD EPYC).", "HSE06 band edges of the host in our DFT code (10 atoms): 18 s on 16 vCPUs (AMD EPYC).", "HSE06 relaxation of the host's own cell in our DFT code (10 atoms): 97 s on 8 vCPUs (Intel Xeon).", "HSE06 band edges of the host in our DFT code (10 atoms): 29 s on 8 vCPUs (AMD EPYC).", "HSE06 relaxation, with a search for lower states, in our DFT code, 3 runs (80 atoms): 16 to 20 s each on one H100.", "DD-RSH-CAM single point, with a search for lower states, in our DFT code (80 atoms): 378 s on 8 vCPUs (AMD EPYC).", "DD-RSH-CAM relaxation, with a search for lower states, in our DFT code (80 atoms): 300 s on 8 vCPUs (AMD EPYC).", "DD-RSH-CAM band edges of the host in our DFT code (10 atoms): 24 s on 16 vCPUs (AMD EPYC).", "DD-RSH-CAM relaxation of the host's own cell in our DFT code (10 atoms): 240 s on 8 vCPUs (Intel Xeon).", "DD-RSH-CAM band edges of the host in our DFT code (10 atoms): 210 s on 8 vCPUs (Intel Xeon).", "DD-RSH-CAM relaxation, with a search for lower states, in our DFT code, 2 runs (80 atoms): 27 to 32 s each on one H100.", "DD-RSH-CAM relaxation, with a search for lower states, in our DFT code (80 atoms): 24 s on one H200.", "HSE06 single point of a reference in our DFT code, 2 runs (4 atoms): 20 to 37 s each on 8 vCPUs (AMD EPYC).", "r²SCAN single point, with a search for lower states, in our DFT code, 2 runs (80 atoms): 48 to 55 s each on 8 vCPUs (AMD EPYC, Intel Xeon).", "r²SCAN single point of a reference in our DFT code, 2 runs (4 atoms): 3 to 4 s each on 8 vCPUs (AMD EPYC)."]}